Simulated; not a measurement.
{"formula": "Rb2TbBiSe4", "space_group": "P2/m", "property": "relaxed structure and formation energy", "method": {"name": "r²SCAN+rVV10", "program": "our DFT code"}, "notes": ["A learned potential took the relaxation's first steps, and DFT finished it. No distortion of lower symmetry was looked for, except any that an order of spins or orbitals brings, so the crystal may be unstable against one.", "The hull is built from a list of measured and predicted phases of these elements, in the same method. Most of those were relaxed by a learned potential and then loosely by DFT, which in a few left the potential's cell as it was.", "A label such as Rb1 counts that element's sites, in the structure's order.", "The formation energy is relative to bcc Rb, hcp Tb (taken without spin, though weak 5d moments would lower that metal by about 20 meV per atom in r²SCAN with 4f frozen), rhombohedral Bi and trigonal Se.", "Our list of phases has no other structure of this formula, so none was compared.", "Tb is calculated as trivalent, with its 4f electrons held in the core, so their moment and levels are left out. Its PAW file is pslibrary's, regenerated with an added f projector that was set by agreement with VASP.", "Holding 4f in the core leaves false steps in formation energy from one lanthanide to the next. The energy above the hull mostly cancels these steps. A frozen 4f shell overstates the lanthanides' contraction. In our r²SCAN tests against measured cells, insulators' volumes were typically 2% too large with Pr or Nd and 1 to 2% too small with Dy to Tm, against 0.5% too large with Y, La or Lu.", "Without spin–orbit coupling, the gap in r²SCAN+rVV10 of a compound of Pb, Bi or Po can be far wider than the real one, as it is in PbTe and Bi₂Te₃."], "values": {"formation_energy_eV_per_atom": -1.48, "energy_above_hull_meV_per_atom": 0, "band_gap_eV": 2.15, "gap_is_direct": false, "least_direct_gap_eV": 2.25, "density_g_per_cm3": 5.73, "volume_Å3_per_atom": 30.97, "magnetic_order_without_4f_moments": "none", "dimensions_of_bonding": 3, "is_polar": false, "nearest_neighbours_Å": {"Tb–Se": 2.9, "Bi–Se": 2.95, "Rb–Se": 3.38}, "neighbours": {"Rb1": "6 Se at 3.38 Å [RbSe₆ octahedron, angles 76 to 104°]", "Rb2": "6 Se at 3.43 Å [RbSe₆ octahedron, angles 76 to 104°]", "Tb": "6 Se at 2.90 Å [TbSe₆ octahedron, angles 86 to 94°]", "Bi": "6 Se (4 at 2.95 and 2 at 2.96 Å) [BiSe₆ octahedron, angles 85 to 95°]", "Se1": "2 Tb at 2.90 Å, 1 Bi at 2.96 Å and 3 Rb (1 at 3.38 and 2 at 3.43 Å)", "Se2": "1 Tb at 2.90 Å, 2 Bi at 2.95 Å and 3 Rb (2 at 3.38 and 1 at 3.43 Å)"}, "lowest_mixture_of_other_formulas": [{"formula": "RbBiSe2", "space_group": "R-3m", "share_of_atoms": 0.5, "formation_energy_eV_per_atom": -0.917, "structure_is_by_analogy": true}, {"formula": "RbTbSe2", "space_group": "R-3m", "share_of_atoms": 0.5, "formation_energy_eV_per_atom": -2.043, "structure_is_from": "the Materials Project"}], "energy_above_that_mixture_meV_per_atom": 0}, "structure": {"cell": {"a": 7.394, "b": 4.243, "c": 8.263, "beta": 107.12}, "sites": [["Rb", "1a", 0, 0, 0], ["Rb", "1e", 0.5, 0.5, 0], ["Tb", "1f", 0, 0.5, 0.5], ["Bi", "1g", 0.5, 0, 0.5], ["Se", "2m", 0.2275, 0, 0.6994], ["Se", "2n", 0.2595, 0.5, 0.2972]], "relaxed_in": "r²SCAN+rVV10", "before_relaxation": {"source": "a calculated one from the Alexandria database", "space_group": "P2/m", "cell": {"a": 7.487, "b": 4.306, "c": 8.374, "beta": 107.16}, "sites": [["Rb", "1a", 0, 0, 0], ["Rb", "1e", 0.5, 0.5, 0], ["Tb", "1f", 0, 0.5, 0.5], ["Bi", "1g", 0.5, 0, 0.5], ["Se", "2m", 0.2265, 0, 0.6971], ["Se", "2n", 0.26, 0.5, 0.2996]]}}, "notes_on_the_results": {"notes": ["Through its 6 Se, Tb shares edges with 2 Tb and 4 Bi. Through its 6 Se, Bi shares edges with 4 Tb and 2 Bi. That count leaves out Rb.", "No moments survive from a start with parallel spins.", "The band gap is indirect, from the zone-boundary point k = (0, 0.5, 0.5) to the zone-boundary point k = (0, 0, 0.5). The least direct gap lies at the zone-boundary point k = (0.5, 0, 0). Here k is in the reciprocal axes of the conventional cell.", "A further run with spin–orbit coupling gave no result, since in it the electrons did not reach self-consistency."], "on_the_method": {"known_error": "On compounds with a large volume per atom in our tests, it missed measured formation enthalpies by 0.06 eV per atom and volumes by 1.7% on average. Its competing phases and elements may have used any of our builds. Put on one zero, their energies agreed within 0.13 meV per atom in nine of ten, but about one magnetic run in fifty ended in another state."}}, "run_times": {"relaxation_and_ground_state": ["The learned potential PET-OMat, first guess at the structure, which DFT may not use (8 atoms): 11 s on 4 vCPUs (AMD EPYC).", "Our DFT code, r²SCAN+rVV10 single point, 2 runs (8 atoms): 18 s (36 k-points, spin-polarised) and 27 s (168 k-points) on 4 vCPUs (Intel Xeon).", "Our DFT code, r²SCAN+rVV10 relaxation (8 atoms, 36 k-points, 5 steps): 17 s on 4 vCPUs (Intel Xeon).", "Our DFT code, r²SCAN+rVV10 single point with band energies (8 atoms, 36 k-points, bands at 102 k-points): 5 s on 16 vCPUs (AMD EPYC).", "Our DFT code, r²SCAN+rVV10 single point with band energies (8 atoms, 36 k-points, bands at 44 k-points): 21 s on 4 vCPUs (Intel Xeon)."]}}